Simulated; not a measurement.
{"material": "amorphous TiO₂ on 4H-SiC", "family": "amorphous insulators on GaN and silicon carbide", "design": {"channel": "4H-SiC", "host": "Ti", "guest": null, "share": 0.3, "nitrogen": 0}, "what": "one cell of amorphous TiO₂", "formula": "Ti35O70", "method": "Quenched from the melt with the learned potential PET-MAD, which also gave the vibrations, and relaxed with its cell in r²SCAN (our DFT code). The gap with vibrations is from one snapshot, so its difference from the gap at rest is noisy. A gap is at Γ. It passes over one filled level for every 20 anions, and up to as many empty ones that are spread over fewer than ten atoms. The number of empty levels that are passed over is 0 in r²SCAN, 0 in HSE06, and in dielectric-dependent PBE0 0 at rest and 3 in the snapshot. So those four gaps may not all end on the same level. With no empty level passed over in each, and the same filled ones, the gaps would be 3.26, 4.43, 4.73 and 4.45 eV. Our DFT code is version 0.2.0, and VASP is version 6.6.1, in our patched build r10. PET-MAD gives forces in two ways, as the gradient of its energy and by a quicker direct prediction, which needn't agree with it. This cell was quenched with the gradient, and the glasses in the method's own check against measurements with the direct forces. The optical permittivity is from r²SCAN in VASP.", "check_against_measurements": {"summary": "Barriers for holes were compared with 18 photoemission values from three groups, mostly of simple oxides on GaN. A change of insulator within one group's values was 0.63 eV off, against 1.03 eV for predicting no change, but among the metal oxides alone it was hardly better than predicting no change. Barriers for electrons failed the same check (1.6 eV off, no better than no change), and oxynitrides, the interface's own dipole and the other properties are unchecked.", "properties": {"barrier for holes": {"bar": "missed, with an error in a change of 0.63 eV, where 0.5 was allowed and predicting no change gives 1.03", "least_change_taken_as_resolved": "0.65 eV"}}, "failed": {"barrier for electrons": "an error in a change of 1.63 eV, against a bar of 0.50 and 1.60 for predicting no change"}}, "known_limit": "Against 12 measured cases on GaN and SiC, ten of this method's conduction edges were within about 0.8 eV, as often high as low. MgO's was about 3 eV too low, and that of an oxide of Al and Ti 1.5 eV too high. So a change in the barrier for electrons between insulators was no better than predicting none.", "caveats": ["By our own rule, a cell is partly crystallised if its cations' strongest Bragg peak is over half a perfect crystal's. Glassy ones have 0.15 to 0.4 of it, and some lie between.", "The hybrid's gaps of these glasses can miss those of real films by about 2 eV either way. Silica's is 9.9 eV against a measured 8.9 (Afanas'ev and Stesmans, 2000), and MgO's barriers on GaN are 2.3 eV for holes and 0.1 for electrons, against a measured 1.2 and 2.8 (Supardan and colleagues, 2019)."], "quench_ps": 13.8, "partly_crystallised": false, "density_g_cm3": 3.394, "optical_permittivity_zz": 4.971, "gap_ev": {"r2scan": 3.262, "hse06": 4.431, "dielectric_dependent_pbe0": 4.732, "dielectric_dependent_pbe0_with_vibrations": 4.673}, "cations": {"Ti": {"anions_around": 5.257, "median_bond_angstrom": 1.906}}, "largest_force_left_ev_angstrom": 0.032, "structure_from_learned_potential": {"lattice_angstrom": [[11.218, 0.0, 0.0], [0.0, 11.218, 0.0], [0.0, 0.0, 11.218]], "sites_fractional": [["O", 0.8038, 0.5223, 0.7324], ["Ti", 0.1317, 0.4522, 0.3409], ["Ti", 0.3437, 0.0779, 0.0502], ["O", 0.192, 0.4797, 0.1632], ["Ti", 0.1272, 0.7334, 0.8489], ["O", 0.0753, 0.2507, 0.1439], ["O", 0.1756, 0.6704, 0.6879], ["Ti", 0.8, 0.2717, 0.9319], ["O", 0.0395, 0.4306, 0.6757], ["O", 0.4662, 0.5867, 0.1056], ["Ti", 0.4211, 0.9313, 0.7759], ["O", 0.7356, 0.5124, 0.5114], ["O", 0.9211, 0.129, 0.9462], ["Ti", 0.6076, 0.4943, 0.0218], ["O", 0.9986, 0.6375, 0.8378], ["O", 0.8565, 0.2854, 0.7722], ["O", 0.9234, 0.8909, 0.4269], ["O", 0.0613, 0.3197, 0.3869], ["O", 0.1086, 0.8662, 0.5828], ["Ti", 0.489, 0.732, 0.1991], ["O", 0.5867, 0.6524, 0.6449], ["O", 0.5425, 0.6887, 0.3546], ["Ti", 0.2889, 0.5876, 0.0826], ["O", 0.4858, 0.0721, 0.1213], ["O", 0.7279, 0.0854, 0.7188], ["O", 0.4515, 0.2673, 0.802], ["O", 0.9701, 0.9743, 0.0994], ["Ti", 0.935, 0.2159, 0.4044], ["O", 0.7636, 0.9257, 0.2864], ["O", 0.6441, 0.3142, 0.6573], ["O", 0.1343, 0.5486, 0.4747], ["Ti", 0.6024, 0.1876, 0.7569], ["Ti", 0.7475, 0.67, 0.6539], ["Ti", 0.7436, 0.9491, 0.44], ["O", 0.5171, 0.4735, 0.8947], ["O", 0.4251, 0.8751, 0.6087], ["O", 0.2814, 0.8331, 0.7712], ["O", 0.2981, 0.3935, 0.3487], ["Ti", 0.7003, 0.2865, 0.2321], ["O", 0.8929, 0.7552, 0.1991], ["Ti", 0.9536, 0.1516, 0.1254], ["O", 0.3784, 0.2662, 0.5552], ["O", 0.5876, 0.3697, 0.3378], ["O", 0.769, 0.7272, 0.8032], ["O", 0.7597, 0.8208, 0.5646], ["O", 0.3584, 0.687, 0.525], ["Ti", 0.2648, 0.8049, 0.6075], ["Ti", 0.882, 0.5944, 0.1944], ["O", 0.3609, 0.5059, 0.7137], ["O", 0.808, 0.0908, 0.4918], ["Ti", 0.4235, 0.3257, 0.4079], ["Ti", 0.9325, 0.899, 0.2529], ["O", 0.5784, 0.8058, 0.0891], ["O", 0.4455, 0.8849, 0.2743], ["Ti", 0.6597, 0.8, 0.944], ["Ti", 0.065, 0.5757, 0.6148], ["O", 0.9382, 0.0981, 0.279], ["Ti", 0.2495, 0.8677, 0.2625], ["O", 0.8787, 0.2836, 0.5564], ["O", 0.2559, 0.0558, 0.6587], ["Ti", 0.3463, 0.1894, 0.6871], ["Ti", 0.3786, 0.4097, 0.8389], ["O", 0.3116, 0.7204, 0.1971], ["O", 0.7268, 0.5502, 0.2511], ["O", 0.2341, 0.2951, 0.7654], ["Ti", 0.4493, 0.5778, 0.6015], ["Ti", 0.1732, 0.3448, 0.0513], ["O", 0.4876, 0.4801, 0.4835], ["O", 0.7611, 0.4328, 0.9391], ["Ti", 0.8406, 0.5844, 0.8957], ["O", 0.6113, 0.3649, 0.1098], ["O", 0.0334, 0.1551, 0.7251], ["Ti", 0.9289, 0.9647, 0.9422], ["Ti", 0.7804, 0.3914, 0.632], ["O", 0.2946, 0.8749, 0.4295], ["Ti", 0.4567, 0.8336, 0.4454], ["Ti", 0.0979, 0.0374, 0.6198], ["Ti", 0.0698, 0.3076, 0.7749], ["O", 0.6599, 0.2047, 0.9087], ["O", 0.9294, 0.6717, 0.5938], ["O", 0.8283, 0.3123, 0.327], ["O", 0.2549, 0.9873, 0.1522], ["Ti", 0.9359, 0.8383, 0.572], ["O", 0.0952, 0.8552, 0.2782], ["O", 0.7801, 0.9065, 0.9545], ["Ti", 0.5205, 0.0558, 0.28], ["O", 0.431, 0.1694, 0.3415], ["O", 0.8216, 0.2507, 0.1036], ["O", 0.0531, 0.1104, 0.4935], ["O", 0.0618, 0.3511, 0.9298], ["Ti", 0.634, 0.5241, 0.3836], ["O", 0.5736, 0.9563, 0.4377], ["O", 0.9313, 0.9745, 0.6688], ["O", 0.9169, 0.5648, 0.0408], ["O", 0.2105, 0.6836, 0.9797], ["O", 0.6596, 0.1384, 0.2717], ["O", 0.6998, 0.6395, 0.9883], ["O", 0.0484, 0.8742, 0.8769], ["Ti", 0.8621, 0.134, 0.6534], ["O", 0.2848, 0.2308, 0.0345], ["O", 0.3599, 0.0165, 0.9028], ["O", 0.4853, 0.079, 0.7063], ["O", 0.2875, 0.4595, 0.9669], ["O", 0.9972, 0.5318, 0.2809], ["O", 0.5421, 0.8498, 0.8436]]}, "structure_after_r2scan": {"lattice_angstrom": [[11.163, -0.028, 0.049], [-0.028, 10.995, 0.455], [0.049, 0.455, 11.161]], "sites_fractional": [["O", 0.8098, 0.5307, 0.734], ["Ti", 0.1403, 0.4491, 0.3387], ["Ti", 0.3523, 0.0999, 0.0316], ["O", 0.1897, 0.4985, 0.159], ["Ti", 0.1273, 0.751, 0.8417], ["O", 0.0919, 0.267, 0.1417], ["O", 0.1762, 0.663, 0.6963], ["Ti", 0.7843, 0.28, 0.9485], ["O", 0.0368, 0.4073, 0.6749], ["O", 0.4704, 0.6048, 0.0991], ["Ti", 0.4253, 0.9286, 0.7729], ["O", 0.7309, 0.5199, 0.5224], ["O", 0.939, 0.1757, 0.9569], ["Ti", 0.6039, 0.5069, 0.0287], ["O", 0.9869, 0.6697, 0.8479], ["O", 0.8544, 0.312, 0.7941], ["O", 0.9314, 0.8767, 0.408], ["O", 0.0745, 0.3078, 0.3942], ["O", 0.1072, 0.8658, 0.5995], ["Ti", 0.4983, 0.7452, 0.1926], ["O", 0.5656, 0.6345, 0.6604], ["O", 0.5457, 0.6892, 0.3522], ["Ti", 0.2873, 0.6124, 0.0796], ["O", 0.4887, 0.0967, 0.1108], ["O", 0.7055, 0.0854, 0.7184], ["O", 0.4237, 0.2509, 0.8023], ["O", 0.981, 0.997, 0.0896], ["Ti", 0.9448, 0.2073, 0.4153], ["O", 0.7758, 0.9246, 0.2589], ["O", 0.6362, 0.3289, 0.6749], ["O", 0.1625, 0.5324, 0.4726], ["Ti", 0.5868, 0.1912, 0.7653], ["Ti", 0.7245, 0.6619, 0.6538], ["Ti", 0.7502, 0.9309, 0.4148], ["O", 0.5191, 0.4697, 0.8976], ["O", 0.438, 0.8714, 0.6038], ["O", 0.2963, 0.8142, 0.7771], ["O", 0.3086, 0.3943, 0.3294], ["Ti", 0.7062, 0.2961, 0.2497], ["O", 0.9069, 0.7511, 0.1721], ["Ti", 0.9649, 0.1681, 0.1332], ["O", 0.3479, 0.2639, 0.5542], ["O", 0.5926, 0.365, 0.3584], ["O", 0.7533, 0.729, 0.7991], ["O", 0.7591, 0.7924, 0.5405], ["O", 0.3546, 0.6872, 0.5319], ["Ti", 0.2689, 0.8133, 0.6109], ["Ti", 0.8861, 0.5861, 0.19], ["O", 0.3405, 0.4701, 0.7212], ["O", 0.803, 0.0704, 0.4754], ["Ti", 0.4212, 0.3215, 0.4112], ["Ti", 0.9419, 0.8909, 0.2323], ["O", 0.5966, 0.8232, 0.0854], ["O", 0.4494, 0.8943, 0.2645], ["Ti", 0.6801, 0.8148, 0.9385], ["Ti", 0.0883, 0.5561, 0.6118], ["O", 0.9603, 0.1045, 0.2893], ["Ti", 0.2581, 0.8818, 0.2539], ["O", 0.8604, 0.263, 0.5721], ["O", 0.2612, 0.0151, 0.6521], ["Ti", 0.3242, 0.1692, 0.687], ["Ti", 0.3827, 0.3986, 0.8668], ["O", 0.3199, 0.7377, 0.1892], ["O", 0.7302, 0.5454, 0.2583], ["O", 0.1668, 0.1905, 0.7493], ["Ti", 0.4314, 0.559, 0.61], ["Ti", 0.1793, 0.372, 0.041], ["O", 0.4785, 0.4763, 0.4881], ["O", 0.746, 0.4418, 0.9429], ["Ti", 0.8399, 0.592, 0.8946], ["O", 0.6076, 0.3746, 0.1253], ["O", 0.9619, 0.1088, 0.7646], ["Ti", 0.9476, 0.0027, 0.9205], ["Ti", 0.7856, 0.3869, 0.6451], ["O", 0.2974, 0.8812, 0.4247], ["Ti", 0.4563, 0.8301, 0.4447], ["Ti", 0.0898, 0.0264, 0.6733], ["Ti", 0.028, 0.2809, 0.7921], ["O", 0.6499, 0.2002, 0.9159], ["O", 0.9596, 0.6524, 0.5764], ["O", 0.8371, 0.3133, 0.3403], ["O", 0.2587, 0.0151, 0.1421], ["Ti", 0.9472, 0.8188, 0.5586], ["O", 0.106, 0.8514, 0.2647], ["O", 0.8067, 0.9257, 0.9335], ["Ti", 0.5211, 0.0631, 0.2736], ["O", 0.4325, 0.1672, 0.3458], ["O", 0.8222, 0.2597, 0.1166], ["O", 0.0307, 0.1054, 0.5441], ["O", 0.0875, 0.369, 0.9098], ["Ti", 0.6323, 0.5262, 0.392], ["O", 0.5824, 0.9463, 0.4216], ["O", 0.9043, 0.9303, 0.6657], ["O", 0.918, 0.5412, 0.0436], ["O", 0.1915, 0.7134, 0.9869], ["O", 0.6648, 0.1402, 0.276], ["O", 0.712, 0.6495, 0.0027], ["O", 0.072, 0.9163, 0.8487], ["Ti", 0.8399, 0.0891, 0.6369], ["O", 0.3041, 0.2693, 0.0015], ["O", 0.3631, 0.0152, 0.8989], ["O", 0.4781, 0.0802, 0.6956], ["O", 0.2908, 0.4988, 0.9618], ["O", 0.9998, 0.5282, 0.2891], ["O", 0.5544, 0.8597, 0.8443]]}, "run_times": ["r²SCAN and HSE06 on the channel's crystal in our DFT code (8 atoms): 8 s on 16 vCPUs (Intel Xeon).", "melt and quench of the insulator on the channel with PET-MAD, 10 runs (276 atoms): 699 to 2,722 s each on 16 vCPUs (AMD EPYC, Intel Xeon).", "r²SCAN relaxation of the stack in our DFT code, 10 runs (372 atoms): 175 to 403 s each on 16 vCPUs (AMD EPYC, Intel Xeon).", "melt, quench and vibrations of the glass with PET-MAD, on its energy's gradient, 6 runs (105 atoms): 2,261 to 3,244 s each on 4 vCPUs (Intel Xeon).", "r²SCAN relaxation of the glass in our DFT code, 6 runs (105 atoms): 160 to 539 s each on 16 vCPUs (AMD EPYC).", "levels of the glass in our DFT code, once with HSE06 and twice with dielectric-dependent PBE0, 6 runs (105 atoms): 272 to 1,364 s each on 16 vCPUs (AMD EPYC, Intel Xeon)."]}